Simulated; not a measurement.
{"what": "Modifying a surface, as before an etch: added O, on bare Ge(100), with buckled dimers (p(2×2))", "coverage": "1 O atom in the cell, which is 0.8 per nm², or 1/8 for each (1×1) cell of the unreconstructed face", "series": "The coverage changes, through 1, 2, 4, 8, 12, 16 and 24 in the cell.", "method": "Plane-wave PAW DFT in our DFT code, with a smooth cutoff centred on 570 eV, a Γ-centred 3×3 mesh, a dipole correction, and Gaussian smearing of 0.02 eV, extrapolated to zero. Slabs and gases were relaxed in r²SCAN+rVV10. RPBE, rev-vdW-DF2 and HSE06 are single points on the r²SCAN+rVV10 structures and lattice, and of those only rev-vdW-DF2 has dispersion. The cell keeps the untreated lattice, so a modified layer can be strained. Energies have no zero-point, thermal or spin–orbit terms, and none is a barrier. Each slab's energy had a search for lower electronic states, spin-polarised ones included (a lighter one in HSE06). Each gas is the lowest of a few shapes, in each functional's own lowest spin, which needn't be the measured ground state.", "starting_surface": "Ge₅₆H₁₆, over 128.0 Å². The slab was cut from the bulk crystal, with 7 atomic layers and an H-capped back. The lowest 2 layers and their H are held. The p(2×2) buckling stands in for the real face's closely related c(4×2).", "search": "Basin hopping with short anneals, on the learned potentials PET-MAD-XS and PET-MAD-S (1.6), which have no spin, tried 4,093 structures, with the added atoms on the surface, in its bonds and beneath it. The lowest structures with other added elements were also tried here, first on a learned potential. The surface's own atoms could move, but none was added or lost. A structure didn't count if a molecule had come off, if two like added atoms had bonded, if one lay among the held atoms, or if it stood over 6 Å above the starting top. DFT calculated 9 of them and relaxed 7, with PET-MAD-S choosing the optimiser's steps. The lowest in this cell needn't be the real surface's form, nor one that it can reach.", "known_errors": "This kind's check against measurements passed for structures, and missed for energies and levels. In r²SCAN+rVV10, 25 bond lengths of adatoms on metals, Si and Ge were off by a mean 1.3% (0.03 Å), and the commonest site was right in all 30 layers, though for I on Ni(100) the lowest structure was a rebuilt one, and not the measured overlayer. It overbound H, O, Cl and I on metals by a mean 12% of the bond to the free atom (0.41 eV in 14 cases, against a mark of 8%), and by 28% in the four with a halogen. On those 14, rev-vdW-DF2 erred by 12% and RPBE by 5%. They take the lowest calculated coverage, which can be below the measured one. In r²SCAN+rVV10, eight changes of a work function, ionisation energy or electron affinity were off by a mean 38% (0.51 eV, against a mark of 25%), and 11 of 12 measured signs were right. The largest error was 87% (2.6 eV), for O on diamond, where the search found a rebuilt layer that the real surface needn't have. No binding energy was checked on a semiconductor. Against nine measured enthalpies of reactions among main-group gases, the bare electronic energies were off by a mean 2% (0.16 eV) in r²SCAN+rVV10, 8% in RPBE, 5% in rev-vdW-DF2 and 2% in HSE06. Against four of tungsten's fluorides, which also lack spin–orbit coupling, r²SCAN+rVV10 overbound by a mean 7% (0.9 eV). Removal energies haven't been checked against measurements, and aren't etch rates. They can jump by several eV between coverages, with how well the hole heals. Of about 1,600 whose remaining atoms another calculation also reached, a fifth were over 10% lower with the rest in its lowest known form. RPBE's removal energies can be far below the others'. In one test each on Si, TiN and HfO₂, relaxing the slabs in RPBE at its own volume raised them by 1, 5 and 19% (up to 0.65 eV), which closed under a fifth of that difference. A second search, twice as hard and from another seed, ended over 0.05 eV a cell above or below the first in 3 of 78 plain overlayers, and in 33 of 76 rebuilt layers. Those 33 differed by a median 3% of the mean reaction energy (0.04 eV), and four by over 10%. On the same structures and one k-point, VASP differed from our DFT code by a mean 0.7% in both 173 reaction energies (0.01 eV) and 100 removal energies (0.03 eV). Lower structures can still have been missed. A rebuilt layer's shift of levels depends on the structure that its search ended in, which all the methods share. In 76 such layers a second search moved it by a mean 22% (0.24 eV) in r²SCAN+rVV10, and by up to 2 eV, with a change of sign. It moved 78 plain overlayers' shifts by a mean 4%, and seven of those by 0.05 to 0.5 eV.", "lowest_structure_in_r²SCAN+rVV10": "Back bonds broken in the cell: 1. Added atoms that lie beneath a neighbour: 0.", "reaction_energies_eV (negative is downhill)": [{"reaction": "1/2 O₂(g) → O(surface)", "mean_from_the_starting_surface": {"r²SCAN+rVV10": -2.5, "RPBE": -2.07, "rev-vdW-DF2": -2.45, "HSE06": -2.27}, "methods_on_its_sign": "they agree"}, {"reaction": "O(g) → O(surface)", "mean_from_the_starting_surface": {"r²SCAN+rVV10": -5.33, "RPBE": -4.96, "rev-vdW-DF2": -5.53, "HSE06": -4.98}, "methods_on_its_sign": "they agree"}, {"reaction": "H₂O(g) → O(surface) + H₂(g)", "mean_from_the_starting_surface": {"r²SCAN+rVV10": -0.01, "RPBE": 0.3, "rev-vdW-DF2": -0.03, "HSE06": 0.35}, "methods_on_its_sign": "too near zero to tell"}], "taking_off_an_atom": {"about": "The energy to take one atom of the surface into the gas, alone or with ligands from within 5 Å. PET-MAD-S ranked up to 12 unlike atoms that have enough within that reach, mostly with only their own and the nearest others, and DFT relaxed what the easiest of those left behind. That had no further search, so each value is an upper bound on its reaction's energy in this cell. A lone atom was taken from a modified site. Bonds and moves are net changes, since a like atom can drop into the hole. Only these products were tried.", "from_this_surface": [{"leaves_as": "Ge(g)", "its_unpaired_electrons_in_r²SCAN+rVV10": 2, "energy_eV": {"r²SCAN+rVV10": 4.31, "RPBE": 3.38, "rev-vdW-DF2": 3.87, "HSE06": 4.01}, "methods_on_the_sign": "they agree", "bonds_cut": {"Ge–Ge": 2, "Ge–O": 1}, "net_bonds_gained_by_the_rest": {"Ge–O": 2}, "atoms_tried": 2, "largest_move_of_the_rest_Å": 1.84}, {"leaves_as": "GeO(g)", "its_unpaired_electrons_in_r²SCAN+rVV10": 0, "energy_eV": {"r²SCAN+rVV10": 3.58, "RPBE": 2.11, "rev-vdW-DF2": 2.75, "HSE06": 3.31}, "methods_on_the_sign": "they agree", "bonds_cut": {"Ge–Ge": 2, "Ge–O": 1}, "its_ligands": "It had 1 of its 1 ligand already.", "atoms_tried": 6, "largest_move_of_the_rest_Å": 1.14}], "from_the_starting_surface": [{"leaves_as": "Ge(g)", "its_unpaired_electrons_in_r²SCAN+rVV10": 2, "energy_eV": {"r²SCAN+rVV10": 5.17, "RPBE": 4.04, "rev-vdW-DF2": 4.58, "HSE06": 4.93}, "methods_on_the_sign": "they agree", "bonds_cut": {"Ge–Ge": 3}, "atoms_tried": 4, "largest_move_of_the_rest_Å": 0.74}]}, "the_modified_layer": {"about": "All in r²SCAN+rVV10, as means over each group. For the surface's own atoms, two numbers are the values before and after the modification. Bonds are judged by distance. A back bond joins two of the starting surface's atoms, other than H and terminal groups, and counts as broken once it's 25% longer or another atom has gone into it. ICOHP (more negative for a stronger covalent bond, and not a bond energy) and the bond order ICOBI come from our DFT code's own, still provisional projection, and compare only between bonds of the same elements. Bader's charges are left out where their basins are in doubt. Löwdin's depend on the projection, and show only trends.", "added_atoms": [{"atoms": "1 O, bonded to 2 Ge", "height_over_those_Å": 0.53, "Bader_charge_e": -1.25, "Löwdin_charge_e": -0.69, "O–Ge": {"length_Å": 1.794, "range_Å": [1.74, 1.85], "ICOHP_eV": -7.2, "ICOBI": 0.87}}], "lowest_and_highest_added_atom_over_the_starting_top_Å": [0.25, 0.25], "mean_distance_to_the_nearest_like_added_atom_Å": {"O": 11.31}, "the_surface's_atoms": [{"atoms": "2 Ge, bonded to 1 O of the added atoms", "rise_Å": 0.13, "Bader_charge_e": [0.07, 0.72], "change_of_Löwdin_charge_e": 0.45, "back_bonds_an_atom": {"before": 3.0, "kept": 2.0, "broken": 1.0}, "kept_back_bonds": {"to": "Ge", "length_Å": [2.485, 2.513], "ICOHP_eV": [-4.96, -4.77], "ICOBI": [0.89, 0.824]}}], "broken_back_bonds_in_the_cell": 1}, "levels_eV": {"about": "The edges are the highest filled and lowest empty levels on the mesh, from the vacuum over the top face. The whole slab's are often states of its untreated back. They are a thin slab's, which may be surface states, and aren't the bulk's ionisation energy or electron affinity.", "edges": {"r²SCAN+rVV10": {"before": {"whole_slab": [-4.97, -4.65]}, "after": {"whole_slab": [-5.01, -4.51]}}, "HSE06": {"before": {"whole_slab": [-5.07, -4.41]}, "after": {"whole_slab": [-5.12, -4.29]}}}, "rise_of_the_vacuum_level_over_the_held_atoms'_potential": {"r²SCAN+rVV10": 0.05, "RPBE": 0.05, "rev-vdW-DF2": 0.05, "HSE06": 0.06}}, "other_structures": {"others_that_r²SCAN+rVV10_relaxed_to_within_0.01_to_0.2_eV_a_cell": 1}, "structure": {"about": "Relaxed in r²SCAN+rVV10, in Cartesian Å, and without its 48 deepest atoms.", "cell": [[11.313, 0.0, 0.0], [0.0, 11.313, 0.0], [0.0, 0.0, 29.0]], "added": ["O 9.98 6.98 11.92"], "others": ["Ge 8.68 8.29 11.87", "Ge 2.39 8.97 11.68", "Ge 8.00 3.26 11.68", "Ge 3.27 2.39 11.66", "Ge 10.98 5.99 10.91", "Ge 4.96 0.69 10.83", "Ge 0.69 10.63 10.81", "Ge 6.34 4.96 10.81", "Ge 9.84 9.77 10.10", "Ge 7.19 7.12 10.10", "Ge 4.20 4.09 10.05", "Ge 1.57 1.45 10.05", "Ge 4.10 9.87 10.05", "Ge 7.10 1.56 10.05", "Ge 9.71 4.11 10.03", "Ge 1.55 7.26 10.03", "Ge 5.65 8.47 8.71", "Ge 8.50 0.01 8.71", "Ge 2.86 5.65 8.68", "Ge 0.00 2.79 8.68", "Ge 8.51 5.69 8.53", "Ge 11.28 8.47 8.53", "Ge 2.83 0.00 8.47", "Ge 5.66 2.83 8.47"]}, "run_times": ["r²SCAN+rVV10 relaxation of the starting surface in our DFT code, with other functionals' single points (72 atoms): 644 s on 16 vCPUs (AMD EPYC).", "r²SCAN+rVV10 relaxations of a gas in our DFT code, with other functionals' single points, 6 runs (1 to 3 atoms): 29 to 800 s each on 8 vCPUs (AMD EPYC).", "relaxations with the treatment undone, on the learned potential PET-MAD-S (1.6): 29 s on 16 vCPUs (AMD EPYC).", "r²SCAN+rVV10 relaxations of the surfaces that products leave behind, in our DFT code, with other functionals' single points (71 atoms): 2,861 s on 16 vCPUs (AMD EPYC).", "HSE06 single points in our DFT code, from r²SCAN+rVV10's states, 2 runs (71 atoms): 132 to 167 s each on one H200.", "basin hopping on the learned potentials PET-MAD-XS and PET-MAD-S (1.6), 2 runs (73 atoms): 697 to 1,012 s each on 16 vCPUs (AMD EPYC).", "r²SCAN+rVV10 relaxations of a coverage's candidates in our DFT code, with other functionals' single points (73 atoms): 1,921 s on 16 vCPUs (AMD EPYC).", "relaxations with a learned potential, and not DFT (73 atoms): 1 s on one shared H100.", "r²SCAN+rVV10 relaxations of the surfaces that products leave behind, in our DFT code, with other functionals' single points (71 atoms): 2,285 s on 32 vCPUs (AMD EPYC)."]}